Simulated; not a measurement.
{"formula": "La3CuGeSe7", "space_group": "P6_3", "property": "the gap in a hybrid made for molecules, with unscreened exchange at long range", "method": {"name": "a long-range corrected hybrid, starting from the crystal as relaxed in r²SCAN+rVV10", "program": "dft", "settings": {"hybrid": "CAM-B3LYP"}, "run_in": "CAM-B3LYP", "as_run": ["The DFT code calculated the crystal as relaxed in r²SCAN+rVV10, with no atom moved, in CAM-B3LYP, which has 19% exact exchange at short range and 65% at long range, with parameters fitted to molecules."], "in_general": "CAM-B3LYP (Yanai et al., 2004) and LC-ωPBE (Vydrov and Scuseria, 2006) lack a crystal's screening. Spin–orbit coupling and zero-point motion are left out. Allowing for those, in our tests CAM-B3LYP's gaps were 1 to 3 eV too wide in semiconductors and main-group oxides, and LC-ωPBE's 4 to 5, reaching 5 and 7 with partly filled d shells. CAM-B3LYP was within about 1 eV in alkali halides and alkaline-earth fluorides. The DFT code gives the levels and the moments. Our own scripts find the band edges, taking levels between the k-mesh's points from a like hybrid of shorter range."}, "notes": ["The DFT code calculated the crystal as relaxed in r²SCAN+rVV10, with no atom moved, in CAM-B3LYP, which has 19% exact exchange at short range and 65% at long range, with parameters fitted to molecules."], "structure": {"cell": {"a": 10.718, "c": 6.154}, "sites": [["La", "6c", 0.1306, 0.3562, 0], ["Cu", "2a", 0, 0, 0.0274], ["Ge", "2b", "1/3", "2/3", 0.4147], ["Se", "2b", "1/3", "2/3", 0.7924], ["Se", "6c", 0.0926, 0.2524, 0.5165], ["Se", "6c", 0.1006, 0.5797, 0.2644]], "relaxed_in": "r²SCAN+rVV10", "starting_structure": "a measured one from the Crystallography Open Database"}, "values": {"band_gap_by_CAM-B3LYP_in_eV": 4.78}, "notes_on_the_results": {"notes": ["Band gap (CAM-B3LYP): 4.78 eV, indirect, from a point near k = (0, 0, 0.14) to a point near k = (0, 0, 0.35). At their nearest, the two edges' k-points lie 0.21 Å⁻¹ apart. The least direct gap is 4.85 eV, at a point near k = (0, 0, 0.32). r²SCAN+rVV10's own gap is 1.53 eV, and its least direct gap is 1.57 eV. Here k is in the reciprocal axes of the conventional cell."]}, "run_times": {"this_calculation": ["CAM-B3LYP single point (24 atoms, 36 k-points): 7.8 min on 32 vCPUs (Intel Xeon).", "The DFT code, double-range-separated hybrid single point with band energies (24 atoms, 36 k-points, bands at 6 k-points): 7.0 min on 32 vCPUs (AMD EPYC).", "Together these used 7.9 vCPU-hours."]}}